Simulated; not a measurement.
{"formula": "CaMnRhP2", "space_group": "I-4m2", "property": "magnetic ground state among collinear orders", "method": {"name": "r²SCAN", "program": "dft", "known_error": "On metals of V to Ni other than oxides and halides in our tests, it told rightly whether a magnet has a net moment or is an antiferromagnet in 82 of 96, made strong magnets' net moments 14% too large on average, and gave moments to 13 of 22 that have no magnetic order. Its competing phases and elements may have used any of our builds. Put on one zero, their energies agreed within 0.13 meV per atom in nine of ten, but about one magnetic run in fifty ended in another state."}, "notes": ["The moments are spins alone, and a site's is that within a sphere whose radius is about 0.4 of its atom's shortest bond.", "Plain r²SCAN's moments in the antiferromagnetic metals that we tested were about right where the measured ones are large, but 1 to 2 μB too high where those are about 2 μB or less. Plain r²SCAN also gives moments, small or large, to many metals that have no magnetic order."], "caution": "Some of these results are doubtful; see the notes after them.", "structure": {"cell": {"a": 3.991, "c": 9.969}, "sites": [["Ca", "2a", 0, 0, 0], ["Mn", "2c", 0, 0.5, 0.25], ["Rh", "2d", 0, 0.5, 0.75], ["P", "4e", 0, 0, 0.3838]], "relaxed_in": "r²SCAN", "starting_structure": "a calculated one from the Open Quantum Materials Database"}, "values": {"magnetic_order": "antiferromagnetic", "kind_of_order_is_decided_in_this_method": true, "net_moment_μB_per_formula_unit": 0.0, "site_moments_μB": {"Mn": [3.32, -3.32], "P": [0.04, -0.04, 0.0]}, "list_of_orders": [{"order": "spins opposed in all of the Mn–Mn pairs at 4.03 Å and 1/3 at 5.70 Å", "energy_meV_per_magnetic_atom": -83}, {"order": "spins opposed in 3/4 of the Mn–Mn pairs at 4.03 Å and half at 5.70 Å", "energy_meV_per_magnetic_atom": -79}, {"order": "the ground state's order (spins opposed in half of the Mn–Mn pairs at 4.03 Å and 2/3 at 5.70 Å)", "energy_meV_per_magnetic_atom": -78}, {"order": "parallel spins", "energy_meV_per_magnetic_atom": 0}]}, "ground_state": {"method": "r²SCAN", "program": "dft", "energy_above_hull_meV_per_atom": 73}, "notes_on_the_results": {"notes": ["By their coarse meshes of k-points, the list's energies can be several meV off.", "Spins are opposed in half of the Mn–Mn pairs at 3.99 Å and in all at 5.64 Å. The spins form alternating (101) layers, 3.7 Å apart.", "This is the lowest state found from five collinear starts. The list's distances and energies, per Mn, are from rougher runs with fewer k-points, on the structure relaxed from parallel spins. With the two compared states relaxed and with the full k-points, this state lies 90 meV per Mn below parallel spins. The order that is lowest in the list ends 3.5 meV per Mn above this one. The list leaves out further states, from +71 up.", "By our own fit to the orders' energies, the Mn–Mn pairs at 4.03 Å favour opposed spins, yet this order has half of them parallel. So a non-collinear order, which this search leaves out, may be lower.", "In its magnetic order, a distortion strains the crystal by up to 0.3% and shifts atoms by up to 0.03 Å, which is averaged out in the structure that is given."]}}